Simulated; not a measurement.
{"formula": "LiBaBS3", "space_group": "P2_1/c", "property": "orbital make-up of the electronic states", "method": {"name": "r²SCAN, with Löwdin's projections of the states", "program": "our DFT code", "known_error": "In our tests on 61 crystals, our DFT code and VASP agreed within 0.05 eV on a centre and 1 point on a share nine times in ten, but another choice of orbitals often changes a share by 10 to 60% of itself, and typically moves a centre by 0.1 eV, or by 0.3 for an early metal's d and 0.7 for a metal's p."}, "notes": ["Our DFT code projects the states on free atoms' orbitals, made orthogonal by Löwdin's method, and our own script averages over energy, so counts and shares are approximate.", "A shell's centre is the mean energy of the middle 80% of its filled states, over all its element's atoms, and its marks are the means around their 10% and 90% points. Its count includes its share of the bonds, so a formally empty shell has one too.", "Energies are from the valence-band top, and states are counted down to −17 eV. A shell may have gaps between its marks, so its centre is a mean and needn't be a level. Weight in a distant band can pull a mark far out, and the centre too.", "The shares of the highest filled and the lowest empty state are means over any states that are degenerate with them. Those within 0.3 eV can differ, since a flatter band nearby can outweigh that state.", "The rest of the states lies in shells that aren't named, such as most elements' outer s, or in no orbital, as between the atoms. Most metals' empty p shells aren't projected on, so their neighbours' counts and shares take in part of that weight.", "The empty d shell of Ba is projected on for the shares, and not for the counts.", "The d shell of Ba is wide enough to take in part of the neighbours' states, so its weight in the filled states can be too high.", "These states are calculated without spin–orbit coupling, which would split Ba 5p.", "The remaining notes are on the crystal's structure and ground state.", "The gap in r²SCAN is typically 20 to 30% too narrow, by our tests."], "values": {"filled_shells": {"Ba 5p": {"electrons_per_atom": 6.0, "centre_eV": -12.37, "lower_mark_eV": -13.0, "upper_mark_eV": -11.7}, "B 2p": {"electrons_per_atom": 2.3, "centre_eV": null, "lower_mark_eV": null, "upper_mark_eV": -2.8}, "S 3p": {"electrons_per_atom": 4.9, "centre_eV": -2.19, "lower_mark_eV": -5.0, "upper_mark_eV": -0.7}}, "shares_within_0.3_eV_of_the_valence_band_top_percent": {"S 3p": 94, "Ba 5d": 4, "the rest": 2}, "shares_within_0.3_eV_of_the_conduction_band_bottom_percent": {"B 2p": 39, "Ba 5d": 34, "S 3p": 16, "the rest": 11}, "shares_of_the_highest_filled_state_percent": {"S 3p": 95, "Ba 5d": 4, "the rest": 1}, "shares_of_the_lowest_empty_state_percent": {"Ba 5d": 39, "B 2p": 37, "S 3p": 14, "the rest": 10}}, "structure": {"cell": {"a": 7.616, "b": 8.716, "c": 8.715, "beta": 116.16}, "sites": [["Li", "4e", 0.1146, 0.075, 0.2072], ["Ba", "4e", 0.3139, 0.6315, 0.1894], ["B", "4e", 0.2283, 0.1586, 0.9203], ["S", "4e", 0.0138, 0.1556, 0.7112], ["S", "4e", 0.2857, 0.5158, 0.5475], ["S", "4e", 0.3825, 0.1721, 0.4896]], "relaxed_in": "r²SCAN", "starting_structure": "a measured one from the Crystallography Open Database"}, "ground_state": {"method": "r²SCAN", "program": "our DFT code", "energy_above_hull_meV_per_atom": 0, "magnetic_order": "none"}, "notes_on_the_results": {"notes": ["Part of B 2p lies far down, among the s bands, which pull its lower mark down to −12.6 eV, and can pull its centre too, which comes out at −6.40 eV, so neither is given as a value.", "The highest energy at which Ba 5p holds most of the states is −12.19 eV, with no empty range between that and the next filled states."]}, "run_times": {"this_property": ["Our DFT code, r²SCAN single point with density of states, 2 runs (24 atoms, 48 k-points, 392-point k-mesh for the density of states): 48 to 51 s each on 16 vCPUs (AMD EPYC).", "Of these, the runs added for the analysis of the shells (methods run: r²SCAN) used 13 vCPU-minutes.", "Of these, the runs added for the analysis of the band edges (methods run: r²SCAN) used 14 vCPU-minutes.", "A calculation may also rest on runs that weren't added for it."]}}